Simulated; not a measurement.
{"formula": "W", "space_group": "Pm-3n", "property": "dilute substitutional solute", "of": {"solute": "Cu"}, "method": {"name": "r²SCAN supercell, relaxed in a fixed cell and corrected for its strain", "program": "dft", "known_error": "In pure non-magnetic metals, plain r²SCAN missed 22 measured heats of solution by 0.13 eV on average and up to 0.5, 32 changes of volume by 0.6 Å³ and up to 3.8, with transition metals' the worst, and 18 bindings with a vacancy by 0.07 eV and up to 0.2, and all three heats at saturation were 0.3 to 0.7 eV too high."}, "notes": ["One atom of Cu took the place of one of W in a supercell of 64 atoms that repeats every 10.1 Å, and the atoms were relaxed in the fixed cell. Each of two unlike sites was calculated.", "No site between the atoms was calculated. Each relaxation kept its starting symmetry, so a lower form with less would have been missed. Zero-point motion and the entropy of vibrations are left out.", "An element's sites are numbered in the order in which the structure lists them.", "The values leave out spin–orbit coupling.", "The remaining notes are on the crystal's structure and ground state.", "A real form can lie above another if it is made at high pressure or temperature. DFT can also misrank two forms, as r²SCAN puts rutile above anatase, and hcp Co above bcc."], "values": {"replaces": "W", "site": ["W", "2a", 0, 0, 0], "heat_of_solution_from_its_element_eV": 1.18, "the_same_with_the_replaced_atom_put_in_its_reference_form_eV": 1.07, "heat_of_solution_at_saturation_eV": null, "change_of_volume_Å3_per_solute_atom": -4.9, "strongest_binding_with_a_neighbouring_vacancy_eV": 0.13}, "structure": {"cell": {"a": 5.054}, "sites": [["W", "2a", 0, 0, 0], ["W", "6c", 0.25, 0, 0.5]], "relaxed_in": "r²SCAN", "starting_structure": "a calculated one from the Open Quantum Materials Database"}, "ground_state": {"method": "r²SCAN", "program": "dft", "energy_above_hull_meV_per_atom": 111, "magnetic_order": "none"}, "notes_on_the_results": {"notes": ["Its heat of solution on W1 is 1.07 eV, counted from fcc Cu (space group Fm-3m). It would be 1.78 eV on W2. None of the compounds of Cu that were calculated would form first, so the heat at saturation is the same. The higher that is, the less dissolves. The heats in these notes put the replaced atom in its element's reference form, which by this method lies 110 meV per atom below the host. That lowers them by as much, or by more where a compound sets one. The heat at saturation isn't settled for this form of the host, and is only for information.", "Relaxing moves the nearest atoms: 12 W by 0.03 Å inwards on average. By the cell's stress and the host's bulk modulus, each atom of Cu would shrink the crystal by 4.9 Å³, or 30% of a mean atom's volume. For the fixed cell's strain, 0.01 eV has been taken off its energy there. The Cu has next to no moment.", "Its binding energy with a vacancy of W2 at 2.83 Å is 0.13 eV, so they attract. There the Cu, which is on W1, moves 0.02 Å away from the empty site. That is counted from the solute and the vacancy in cells of their own, with every cell corrected for its strain.", "The remaining notes are on the crystal's structure and ground state.", "The crystal lies 111 meV per atom above another structure of this formula, a measured one (COD 9006486) in space group Im-3m."]}, "run_times": {"this_property": ["Choice of a supercell: 2 s on 16 vCPUs (AMD EPYC).", "r²SCAN single point, 3 runs (8 atoms, 1,024 k-points): 7 to 11 s each on 4 vCPUs (AMD EPYC), summing to 27 s.", "r²SCAN single point, 9 runs: from 31 s (64 atoms, 3×3×3 k-mesh, spin-polarised) to 5.0 min (63 atoms, 128 k-points) on 16 vCPUs (AMD EPYC), summing to 20 min.", "r²SCAN relaxation in a fixed cell, 8 runs (3×3×3 k-mesh): from 20 s (64 atoms, 3 steps) to 2.3 min (63 atoms, 6 steps) on 16 vCPUs (AMD EPYC), summing to 8.8 min.", "Together these used 7.8 vCPU-hours.", "Its runs, timed or not, include those on the perfect crystal, but not any shared ones behind its elements' energies and its competing phases."]}}